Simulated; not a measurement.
{"formula": "ZrN", "space_group": "Fm-3m", "property": "relaxed structure and ground state", "method": {"name": "PBEsol", "program": "dft", "in_general": "The crystal is relaxed with density functional theory in a plane-wave PAW code, using PBEsol, a GGA functional, with spin. DFT starts from a learned potential's guess (PET-MAD or PET-OMat) where that lies near the starting structure, and from the starting structure too where the guess goes far. A few collinear magnetic orders are tried wherever a moment survives, and the relaxation keeps the starting symmetry unless such an order lowers it. All this is at 0 K, for perfectly ordered crystals, without zero-point energy, spin–orbit coupling, a Hubbard U or long-range dispersion forces."}, "structure": {"cell": {"a": 4.552}, "sites": [["Zr", "4a", 0, 0, 0], ["N", "4b", 0.5, 0.5, 0.5]], "relaxed_in": "PBEsol", "starting_structure": "a measured one from the Crystallography Open Database", "before_relaxation": {"space_group": "Fm-3m", "cell": {"a": 4.578}, "sites": [["Zr", "4a", 0, 0, 0], ["N", "4b", 0.5, 0.5, 0.5]]}}, "values": {"volume_Å3_per_atom": 11.79, "density_g_per_cm3": 7.41, "formation_energy_eV_per_atom": -1.933, "band_gap_eV": 0.0, "magnetic_order": "none"}, "measured": ["Measured at an unlisted temperature: a = 4.578 Å (Monatshefte für Chemie 106, 1137, 1975; COD 1538058). The relaxed volume is 1.7% smaller."], "notes_on_the_results": {"notes": ["Relaxed ZrN: space group Fm-3m, 2 atoms in the primitive cell, 11.79 Å³ per atom, 7.41 g/cm³", "Neighbours: Zr has 6 N at 2.28 Å and 12 Zr at 3.22 Å [ZrN₆ octahedron]. N has 6 Zr at 2.28 Å.", "Formation energy: −1.933 eV per atom, from hcp Zr (space group P6_3/mmc) and N₂ molecules.", "Magnetism: no moments. No lower state came from starting with parallel spins.", "Band gap (PBEsol): none, so it is a metal. The density of states at the Fermi level, averaged over about 0.1 eV, is 0.33 per eV per atom."]}, "run_times": {"this_calculation": ["PBEsol single point, 4 runs (2 atoms): from 1 s (7×7×7 k-mesh, spin-polarised) to 1 s (13×13×13 k-mesh, spin-polarised, light settings) on 4 vCPUs (AMD EPYC), summing to 4 s.", "PBEsol relaxation, 2 runs (2 atoms): 4 s (15×15×15 k-mesh, 5 steps) and 6 s (21×21×21 k-mesh, 3 steps) on 4 vCPUs (Intel Xeon).", "PBEsol single point with band energies (2 atoms, 12×12×12 k-mesh, bands at 256 k-points): 1 s on 4 vCPUs (AMD EPYC).", "Together these used 60 vCPU-seconds."]}}